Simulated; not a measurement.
{"formula": "NiAlCr4S8", "space_group": "F-43m", "property": "phonon spectrum", "method": {"name": "harmonic phonons by finite displacements in r²SCAN", "program": "The DFT code for the forces and phonopy 4.13 for the interpolation, with our own scripts for the force constants and sums", "known_error": "In our tests of r²SCAN on magnetic insulators, mostly with a U, the highest optical frequency at Γ, without any longitudinal shift, was typically 1% from the measured one and at worst 35% (17 crystals), and the entropy, which lacks the spins' part, up to 22% too low (4)."}, "notes": ["The force constants are from frozen waves at 4 distinct wavevectors, on a superlattice that is at least 13 Å across.", "Its magnetic state has less symmetry than its space group, as has any distortion that comes with it, which can split modes, and where it makes two kinds of one named point, the softer is listed.", "The LO–TO splitting is from Born charges and ε∞ found by perturbation theory with PBEsol+U, on the crystal as relaxed in PBEsol+U, with a U of 2.8 eV on Cr and 6.2 eV on Ni, so the longitudinal modes and the highest frequency are less sure than the rest.", "The optical frequencies at Γ are without the shift of the longitudinal modes.", "The sums over the modes are given whether or not the crystal survives to each temperature, and leave out anharmonicity, thermal expansion and the spins' part.", "An instability between the calculated wavevectors could be missed, as could a weak one to a uniform strain.", "The Debye temperature is that of a Debye spectrum with the same mean frequency, and can lie far from the usual one, which rests on the sound waves.", "The dispersion's lines are in the reciprocal axes of the conventional cell, and run from Γ up to the wave that doubles the primitive cell. A point with * is interpolated, which is least sure for the lowest branches, and can make a real mode imaginary. At ζ = 0 the longitudinal modes have their shift for that direction. The moments make some equivalent directions unlike. Each line is only one of those, and its indices don't say which.", "The remaining notes are on the crystal's structure and ground state.", "r²SCAN's large moments can open a gap in a chalcogenide or pnictide of Fe, Co or Ni that is really a metal, as FeSe is, though a real gap may also be over twice as wide.", "r²SCAN can choose the wrong magnetic order, or give one to a crystal that really has none."], "caution": "The crystal's structure or ground state is in some doubt; see the notes after the results.", "values": {"has_imaginary_modes": false, "highest_frequency_cm-1": 449, "optical_frequencies_at_gamma_cm-1": [131, 138, 138, 144, 144, 144, 171, 171, 179, 195, 210, 238, 240, 240, 253, 254, 256, 256, 261, 273, 307, 307, 312, 312, 312, 315, 315, 319, 328, 328, 330, 388, 388, 390, 397, 398, 416, 425, 425], "highest_longitudinal_frequency_at_gamma_cm-1": 441, "frequencies_at_zone_boundary_cm-1": {"L": [80, 86, 109, 110, 134, 136, 142, 155, 168, 171, 176, 186, 200, 210, 212, 240, 251, 252, 257, 259, 265, 269, 271, 290, 294, 300, 302, 306, 312, 321, 322, 332, 335, 340, 370, 380, 384, 390, 409, 414, 423, 442], "X": [86, 105, 109, 118, 145, 147, 160, 167, 175, 175, 176, 189, 195, 200, 214, 224, 230, 235, 253, 254, 268, 276, 286, 290, 296, 301, 303, 311, 314, 315, 316, 332, 343, 346, 371, 383, 386, 388, 388, 410, 422, 449]}, "dispersion_cm-1": {"(ζ, 0, 0)": {"ζ = 0": [0, 0, 0, 131, 138, 138, 144, 144, 144, 171, 171, 179, 195, 210, 238, 240, 240, 253, 254, 256, 257, 261, 273, 307, 308, 312, 312, 312, 315, 315, 319, 328, 330, 340, 388, 389, 390, 397, 398, 416, 425, 441], "ζ = 1/2*": [56, 61, 103, 124, 135, 141, 143, 150, 155, 168, 175, 186, 196, 210, 235, 239, 244, 247, 251, 252, 255, 262, 278, 298, 302, 306, 309, 313, 315, 315, 317, 329, 338, 341, 376, 386, 387, 393, 399, 413, 424, 446], "ζ = 1": [86, 105, 109, 118, 145, 147, 160, 167, 175, 175, 176, 189, 195, 200, 214, 224, 230, 235, 253, 254, 268, 276, 286, 290, 296, 301, 303, 311, 314, 315, 316, 332, 343, 346, 371, 383, 386, 388, 388, 410, 422, 449]}, "(ζ, ζ, 0)": {"ζ = 0": [0, 0, 0, 131, 138, 138, 144, 144, 144, 171, 171, 179, 195, 210, 238, 240, 240, 253, 254, 256, 257, 261, 273, 307, 308, 312, 312, 312, 315, 315, 319, 328, 330, 340, 388, 389, 390, 397, 398, 416, 425, 441], "ζ = 1/2*": [80, 81, 116, 120, 136, 138, 149, 153, 155, 163, 170, 198, 211, 211, 212, 238, 238, 251, 251, 257, 264, 267, 277, 290, 297, 303, 304, 314, 314, 317, 321, 328, 331, 347, 369, 380, 387, 392, 402, 415, 423, 444], "ζ = 1": [98, 98, 112, 112, 127, 152, 162, 162, 170, 172, 175, 177, 177, 223, 228, 228, 232, 246, 249, 252, 278, 278, 288, 288, 289, 289, 304, 312, 313, 313, 317, 328, 328, 356, 370, 381, 381, 387, 393, 420, 420, 442]}, "(ζ, ζ, ζ)": {"ζ = 0": [0, 0, 0, 131, 138, 138, 144, 144, 144, 171, 171, 179, 195, 210, 238, 240, 240, 253, 254, 256, 257, 261, 273, 307, 308, 312, 312, 312, 315, 315, 319, 328, 329, 341, 388, 389, 390, 397, 398, 418, 425, 440], "ζ = 1/4*": [49, 51, 92, 125, 129, 140, 140, 146, 150, 168, 173, 185, 204, 209, 236, 243, 246, 248, 249, 253, 262, 267, 271, 297, 302, 305, 308, 310, 312, 320, 321, 330, 332, 341, 378, 384, 388, 392, 405, 416, 424, 441], "ζ = 1/2": [80, 86, 109, 110, 134, 136, 142, 155, 168, 171, 176, 186, 200, 210, 212, 240, 251, 252, 257, 259, 265, 269, 271, 290, 294, 300, 302, 306, 312, 321, 322, 332, 335, 340, 370, 380, 384, 390, 409, 414, 423, 442]}}, "density_of_states": {"bin_width_cm-1": 25, "percent_of_modes": [0, 0, 1, 3, 5, 8, 7, 5, 5, 8, 11, 7, 14, 7, 2, 8, 6, 2]}, "mean_frequency_cm-1": 262, "mean_frequency_by_element_cm-1": {"Ni": 168, "Al": 317, "Cr": 232, "S": 282}, "debye_temperature_of_the_mean_frequency_K": 503, "widest_gap_cm-1": 8, "branch_groups": [{"branches": 34, "range_cm-1": [0, 356], "kinetic_energy_percent": {"S": 55, "Cr": 32}}, {"branches": 7, "range_cm-1": [364, 426], "kinetic_energy_percent": {"S": 70, "Al": 15, "Cr": 13}}, {"branches": 1, "range_cm-1": [434, 449], "kinetic_energy_percent": {"S": 52, "Al": 46}}], "zero_point_energy_meV_per_atom": 48.7, "vibrational_free_energy_meV_per_atom": {"50 K": 49, "100 K": 47, "200 K": 37, "298 K": 17, "600 K": -83, "1000 K": -273}, "vibrational_entropy_J_per_K_mol_atoms": {"50 K": 1.0, "100 K": 5.1, "200 K": 15.0, "298 K": 23.0, "600 K": 39.2, "1000 K": 51.6}, "isochoric_heat_capacity_J_per_K_mol_atoms": {"50 K": 2.8, "100 K": 9.7, "200 K": 18.4, "298 K": 21.6, "600 K": 24.0, "1000 K": 24.6}, "isochoric_specific_heat_at_298_K_J_per_g_K": 0.55, "mean_on_site_force_constant_N_per_m": {"Ni": 114, "Al": 181, "Cr": 190, "S": 165}, "rms_displacement_along_one_axis_at_298_K_Å": {"Ni": 0.086, "Al": 0.077, "Cr": 0.074, "S": 0.077}, "rms_displacement_along_one_axis_at_0_K_Å": {"Ni": 0.045, "Al": 0.049, "Cr": 0.041, "S": 0.047}}, "structure": {"cell": {"a": 9.886}, "sites": [["Ni", "4a", 0, 0, 0], ["Al", "4c", 0.25, 0.25, 0.25], ["Cr", "16e", 0.6303, 0.6303, 0.6303], ["S", "16e", 0.3828, 0.3828, 0.3828], ["S", "16e", 0.8699, 0.8699, 0.8699]], "relaxed_in": "r²SCAN", "starting_structure": "a guess, made by putting other elements into another crystal's structure, and relaxing or resizing it with learned potentials"}, "ground_state": {"method": "r²SCAN", "program": "dft", "energy_above_hull_meV_per_atom": 0, "magnetic_order": "antiferromagnetic"}, "notes_on_the_results": {"notes": ["The zone's boundary is listed only where a wave doubles the cell. The softest mode there has 42% of its kinetic energy on S, 40% on Cr and 18% on Ni, and moves the atoms mostly across the wavevector.", "The forces are those of its calculated antiferromagnetic order at 0 K.", "The remaining notes are on the crystal's structure and ground state.", "In its magnetic order, a distortion strains the crystal by up to 1.9% and shifts atoms by up to 0.08 Å, which is averaged out in the structure that is given."]}, "run_times": {"this_property": ["r²SCAN single point, 60 runs (spin-polarised): from 29 s (28 atoms, 108 k-points) to 2.5 min (56 atoms, 54 k-points) on 16 vCPUs, summing to 93 min.", "PBEsol+U single point, 2 runs (28 atoms, 36 k-points, spin-polarised): 25 to 27 s each on 4 vCPUs (AMD EPYC).", "PBEsol+U single point (28 atoms, 96 k-points, spin-polarised): 21 s on 16 vCPUs (AMD EPYC).", "PBEsol+U search for the lowest filling of the orbitals (28 atoms, 8 k-points, spin-polarised, light settings): 89 s on 4 vCPUs (AMD EPYC).", "PBEsol+U relaxation (28 atoms, 36 k-points, spin-polarised, 6 steps): 18 s on 16 vCPUs (AMD EPYC).", "PBEsol+U single point with band energies, 6 runs (28 atoms, 96 k-points, spin-polarised): from 17 s (bands at 3 k-points) to 40 s (bands at 33 k-points) on 16 vCPUs (AMD EPYC), summing to 2.5 min.", "PBEsol+U DFPT permittivity and Born charges with their ground state (28 atoms, 64 k-points, 240-point k-mesh for the field's response in a reduced basis, spin-polarised): 10 min on 32 vCPUs (Intel Xeon).", "phonopy, phonon spectrum and thermal properties from given force constants (14 atoms): 12 s on 4 vCPUs (Intel Xeon).", "phonopy, phonon density of states from given force constants (14 atoms): 4 s on 4 vCPUs (Intel Xeon).", "phonopy, phonon dispersion from given force constants (14 atoms): 2 s on 4 vCPUs (Intel Xeon).", "Together these used 31 vCPU-hours."]}}